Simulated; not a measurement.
{"formula": "La3BiO7", "space_group": "Cmcm", "property": "infrared spectrum", "method": {"name": "r²SCAN, from the harmonic vibrations at Γ and the Born charges", "program": "dft", "known_error": "In our tests of r²SCAN on 200 measured infrared and Raman lines of 41 crystals, half of the frequencies were within 1.6% and nine in ten within 7%, soft ones worst, but no intensity was compared with a measurement."}, "notes": ["By symmetry, the optical modes are 8Ag + 8B1g + 5B2g + 6B3g, seen in Raman spectra alone; 9B1u + 11B2u + 9B3u, seen in infrared spectra alone; and 7Au, seen in neither.", "Only a few kinds of bond are examined in naming a mode's motion, so it may also stretch others.", "The lines are at their harmonic, transverse frequencies. Stability away from Γ wasn't calculated. Intensities are areas, averaged over directions and for a mole of the formula as it's written. A relative one has the largest as 100, and is null where symmetry forbids the line. Brackets give the direction of the field that is absorbed. Only the main shares of the kinetic energy are given.", "The values leave out spin–orbit coupling.", "The remaining notes are on the crystal's structure and ground state.", "The gap in r²SCAN is typically 20 to 30% too narrow, by our tests."], "structure": {"cell": {"a": 11.244, "b": 7.741, "c": 7.941}, "sites": [["La", "4a", 0, 0, 0], ["La", "8g", 0.229, 0.2903, 0.25], ["Bi", "4b", 0, 0.5, 0], ["O", "4c", 0, 0.4086, 0.25], ["O", "8g", 0.1312, 0.021, 0.25], ["O", "16h", 0.1284, 0.3075, 0.535]], "relaxed_in": "r²SCAN", "starting_structure": "a guess, made by putting other elements into another crystal's structure, and relaxing or resizing it with learned potentials"}, "values": {"infrared_active_lines": 29, "strongest_line_cm-1": 208, "its_intensity_km_per_mol": 1770, "total_intensity_km_per_mol": 9800, "highest_polar_longitudinal_frequency_cm-1": 658, "lines": [{"frequency_cm-1": 47, "symmetry": "B2u (∥ b)", "relative_intensity": 13, "raman_active": false, "kinetic_energy": "La 78%"}, {"frequency_cm-1": 50, "symmetry": "B1u (∥ c)", "relative_intensity": 1, "raman_active": false, "kinetic_energy": "La 91%"}, {"frequency_cm-1": 81, "symmetry": "Au", "relative_intensity": null, "raman_active": false, "kinetic_energy": "La 83%"}, {"frequency_cm-1": 82, "symmetry": "B3u (∥ a)", "relative_intensity": 0, "raman_active": false, "kinetic_energy": "La 63%, Bi 27%"}, {"frequency_cm-1": 89, "symmetry": "Ag", "relative_intensity": null, "raman_active": true, "kinetic_energy": "La 96%"}, {"frequency_cm-1": 92, "symmetry": "B1u (∥ c)", "relative_intensity": 0, "raman_active": false, "kinetic_energy": "La 58%, Bi 36%"}, {"frequency_cm-1": 97, "symmetry": "B2g", "relative_intensity": null, "raman_active": true, "kinetic_energy": "O 73%, La 27%"}, {"frequency_cm-1": 98, "symmetry": "B1u (∥ c)", "relative_intensity": 4, "raman_active": false, "kinetic_energy": "Bi 60%, O 26%"}, {"frequency_cm-1": 108, "symmetry": "Au", "relative_intensity": null, "raman_active": false, "kinetic_energy": "La 91%"}, {"frequency_cm-1": 119, "symmetry": "B2u (∥ b)", "relative_intensity": 23, "raman_active": false, "kinetic_energy": "La 69%, O 26%"}, {"frequency_cm-1": 121, "symmetry": "B2u (∥ b)", "relative_intensity": 0, "raman_active": false, "kinetic_energy": "La 72%, Bi 25%"}, {"frequency_cm-1": 123, "symmetry": "B1g", "relative_intensity": null, "raman_active": true, "kinetic_energy": "O 79%, La 21%"}, {"frequency_cm-1": 123, "symmetry": "B1u (∥ c)", "relative_intensity": 0, "raman_active": false, "kinetic_energy": "La 64%, Bi 33%"}, {"frequency_cm-1": 128, "symmetry": "B1g", "relative_intensity": null, "raman_active": true, "kinetic_energy": "La 85%, O 15%"}, {"frequency_cm-1": 129, "symmetry": "Ag", "relative_intensity": null, "raman_active": true, "kinetic_energy": "La 99%"}, {"frequency_cm-1": 129, "symmetry": "Au", "relative_intensity": null, "raman_active": false, "kinetic_energy": "Bi 50%, O 36%"}, {"frequency_cm-1": 158, "symmetry": "B3u (∥ a)", "relative_intensity": 35, "raman_active": false, "kinetic_energy": "La 57%, O 38%"}, {"frequency_cm-1": 163, "symmetry": "B2g", "relative_intensity": null, "raman_active": true, "kinetic_energy": "La 73%, O 27%"}, {"frequency_cm-1": 165, "symmetry": "B3g", "relative_intensity": null, "raman_active": true, "kinetic_energy": "La 94%"}, {"frequency_cm-1": 165, "symmetry": "B2u (∥ b)", "relative_intensity": 0, "raman_active": false, "kinetic_energy": "La 58%, Bi 32%"}, {"frequency_cm-1": 178, "symmetry": "B1g", "relative_intensity": null, "raman_active": true, "kinetic_energy": "La 78%, O 22%"}, {"frequency_cm-1": 180, "symmetry": "B3u (∥ a)", "relative_intensity": 1, "raman_active": false, "kinetic_energy": "La 51%, O 39%"}, {"frequency_cm-1": 184, "symmetry": "Au", "relative_intensity": null, "raman_active": false, "kinetic_energy": "O 73%, Bi 21%"}, {"frequency_cm-1": 186, "symmetry": "B2u (∥ b)", "relative_intensity": 2, "raman_active": false, "kinetic_energy": "Bi 55%, La 39%"}, {"frequency_cm-1": 200, "symmetry": "B1g", "relative_intensity": null, "raman_active": true, "kinetic_energy": "O 99%"}, {"frequency_cm-1": 208, "symmetry": "B1u (∥ c)", "relative_intensity": 100, "raman_active": false, "kinetic_energy": "O 85%"}, {"frequency_cm-1": 230, "symmetry": "B3u (∥ a)", "relative_intensity": 47, "raman_active": false, "kinetic_energy": "O 89%"}, {"frequency_cm-1": 239, "symmetry": "Ag", "relative_intensity": null, "raman_active": true, "kinetic_energy": "O 98%"}, {"frequency_cm-1": 246, "symmetry": "B2u (∥ b)", "relative_intensity": 21, "raman_active": false, "kinetic_energy": "O 70%, La 16%"}, {"frequency_cm-1": 256, "symmetry": "B3u (∥ a)", "relative_intensity": 31, "raman_active": false, "kinetic_energy": "La 53%, O 47%"}, {"frequency_cm-1": 261, "symmetry": "B1u (∥ c)", "relative_intensity": 0, "raman_active": false, "kinetic_energy": "O 72%, Bi 23%"}, {"frequency_cm-1": 264, "symmetry": "B2g", "relative_intensity": null, "raman_active": true, "kinetic_energy": "O 100%"}, {"frequency_cm-1": 268, "symmetry": "B1g", "relative_intensity": null, "raman_active": true, "kinetic_energy": "O 85%, La 15%"}, {"frequency_cm-1": 273, "symmetry": "Au", "relative_intensity": null, "raman_active": false, "kinetic_energy": "O 89%"}, {"frequency_cm-1": 277, "symmetry": "B3u (∥ a)", "relative_intensity": 12, "raman_active": false, "kinetic_energy": "O 71%, Bi 21%"}, {"frequency_cm-1": 281, "symmetry": "B3g", "relative_intensity": null, "raman_active": true, "kinetic_energy": "O 97%"}, {"frequency_cm-1": 288, "symmetry": "Au", "relative_intensity": null, "raman_active": false, "kinetic_energy": "O 96%"}, {"frequency_cm-1": 299, "symmetry": "B1u (∥ c)", "relative_intensity": 56, "raman_active": false, "kinetic_energy": "O 93%"}, {"frequency_cm-1": 306, "symmetry": "B3u (∥ a)", "relative_intensity": 11, "raman_active": false, "kinetic_energy": "O 97%"}, {"frequency_cm-1": 309, "symmetry": "B2g", "relative_intensity": null, "raman_active": true, "kinetic_energy": "O 100%"}, {"frequency_cm-1": 312, "symmetry": "Ag", "relative_intensity": null, "raman_active": true, "kinetic_energy": "O 100%"}, {"frequency_cm-1": 320, "symmetry": "B3g", "relative_intensity": null, "raman_active": true, "kinetic_energy": "O 100%"}, {"frequency_cm-1": 321, "symmetry": "B2u (∥ b)", "relative_intensity": 71, "raman_active": false, "kinetic_energy": "O 82%"}, {"frequency_cm-1": 339, "symmetry": "Ag", "relative_intensity": null, "raman_active": true, "kinetic_energy": "O 97%"}, {"frequency_cm-1": 348, "symmetry": "B1g", "relative_intensity": null, "raman_active": true, "kinetic_energy": "O 100%"}, {"frequency_cm-1": 378, "symmetry": "B2u (∥ b)", "relative_intensity": 1, "raman_active": false, "kinetic_energy": "O 91%"}, {"frequency_cm-1": 393, "symmetry": "B2u (∥ b)", "relative_intensity": 11, "raman_active": false, "kinetic_energy": "O 92%"}, {"frequency_cm-1": 404, "symmetry": "Ag", "relative_intensity": null, "raman_active": true, "kinetic_energy": "O 100%"}, {"frequency_cm-1": 406, "symmetry": "B3g", "relative_intensity": null, "raman_active": true, "kinetic_energy": "O 98%"}, {"frequency_cm-1": 416, "symmetry": "B1g", "relative_intensity": null, "raman_active": true, "kinetic_energy": "O 100%"}, {"frequency_cm-1": 438, "symmetry": "B2u (∥ b)", "relative_intensity": 4, "raman_active": false, "kinetic_energy": "O 95%"}, {"frequency_cm-1": 444, "symmetry": "B3u (∥ a)", "relative_intensity": 20, "raman_active": false, "kinetic_energy": "O 96%"}, {"frequency_cm-1": 476, "symmetry": "Ag", "relative_intensity": null, "raman_active": true, "kinetic_energy": "O 100%"}, {"frequency_cm-1": 497, "symmetry": "Au", "relative_intensity": null, "raman_active": false, "kinetic_energy": "O 94%", "motion": "stretches Bi–O"}, {"frequency_cm-1": 503, "symmetry": "B1u (∥ c)", "relative_intensity": 15, "raman_active": false, "kinetic_energy": "O 95%", "motion": "stretches Bi–O"}, {"frequency_cm-1": 503, "symmetry": "B2g", "relative_intensity": null, "raman_active": true, "kinetic_energy": "O 100%", "motion": "stretches Bi–O"}, {"frequency_cm-1": 525, "symmetry": "B3g", "relative_intensity": null, "raman_active": true, "kinetic_energy": "O 100%", "motion": "stretches Bi–O"}, {"frequency_cm-1": 539, "symmetry": "B3u (∥ a)", "relative_intensity": 29, "raman_active": false, "kinetic_energy": "O 97%", "motion": "stretches Bi–O"}, {"frequency_cm-1": 546, "symmetry": "B2u (∥ b)", "relative_intensity": 24, "raman_active": false, "kinetic_energy": "O 96%", "motion": "stretches Bi–O"}, {"frequency_cm-1": 583, "symmetry": "B1g", "relative_intensity": null, "raman_active": true, "kinetic_energy": "O 100%", "motion": "stretches Bi–O"}, {"frequency_cm-1": 605, "symmetry": "Ag", "relative_intensity": null, "raman_active": true, "kinetic_energy": "O 100%", "motion": "stretches Bi–O"}, {"frequency_cm-1": 621, "symmetry": "B1u (∥ c)", "relative_intensity": 19, "raman_active": false, "kinetic_energy": "O 97%", "motion": "stretches Bi–O"}, {"frequency_cm-1": 680, "symmetry": "B3g", "relative_intensity": null, "raman_active": true, "kinetic_energy": "O 99%", "motion": "stretches Bi–O"}]}, "ground_state": {"method": "r²SCAN", "program": "dft", "energy_above_hull_meV_per_atom": 10, "magnetic_order": "none"}, "notes_on_the_results": {"notes": ["The Born charges, as means over directions and each element's atoms, are 4.19 for La, 4.91 for Bi and −2.50 for O. A line's dipole needn't follow from the mean Born charges, since their principal values run from −3.48 to −1.58 for O.", "The remaining notes are on the crystal's structure and ground state.", "The crystal lies 10 meV per atom above another structure of this formula, one from Alexandria in space group Cmcm too but with its atoms arranged differently."]}, "run_times": {"this_property": ["r²SCAN DFPT Γ-point phonons, permittivity and Born charges with their ground state (22 atoms, 48 k-points, further k-points of its own for the field's response): 86 s on 16 vCPUs (AMD EPYC)."]}}